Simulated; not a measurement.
{"formula": "KFe2VCl8", "space_group": "P-1", "property": "relaxed structure and formation energy", "method": {"name": "r²SCAN+U+rVV10 (U = 2.5 eV on Fe and 1 eV on V)", "program": "dft", "known_error": "On oxides and halides with a U in our tests, it missed measured formation enthalpies by 0.03 eV per atom and volumes by 2% on average. Its competing phases and elements may have used any of our builds. Put on one zero, their energies agreed within 0.13 meV per atom in nine of ten, but about one magnetic run in fifty ended in another state."}, "notes": ["A learned potential took the relaxation's first steps, and DFT finished it. No distortion of lower symmetry was looked for, except any that an order of spins or orbitals brings, so the crystal may be unstable against one.", "The hull is built from a list of measured and predicted phases of these elements, in the same method. Most of those were relaxed by a learned potential and then loosely by DFT, which in a few left the potential's cell as it was.", "The energies of the metals with a U, and of O₂, F₂ and Cl₂, each have a shift that is fitted to measured formation enthalpies.", "A label such as Cl1 counts that element's sites, in the structure's order.", "The crystal's structure is within 0.1 Å of space group C2/m.", "The formation energy is relative to bcc K, Fe's fitted energy, V's fitted energy and Cl₂'s fitted energy.", "Our list of phases has no other structure of this formula, so none was compared.", "Its gap is called direct or indirect in the zone of the magnetic cell, which is twice as large as the crystal's primitive cell and folds its bands.", "In our tests on five chlorides and bromides, the gap in r²SCAN with a U was up to 1.5 eV too narrow.", "r²SCAN+U+rVV10 can choose the wrong magnetic order, or give one to a crystal that really has none.", "With a U, an order of the d orbitals can distort a crystal far more than it really does."], "caution": "Some of these results are doubtful; see the notes after them.", "structure": {"cell": {"a": 6.028, "b": 6.079, "c": 8.804, "alpha": 85.43, "beta": 85.04, "gamma": 69.63}, "sites": [["K", "1a", 0, 0, 0], ["Fe", "2i", 0.3665, 0.369, 0.2841], ["V", "1b", 0, 0, 0.5], ["Cl", "2i", 0.2143, 0.7296, 0.6967], ["Cl", "2i", 0.2378, 0.2347, 0.5184], ["Cl", "2i", 0.2655, 0.7851, 0.3034], ["Cl", "2i", 0.3164, 0.3106, 0.0454]], "relaxed_in": "r²SCAN+U+rVV10 (U = 2.5 eV on Fe and 1 eV on V)", "before_relaxation": {"source": "a calculated one from the Alexandria database", "space_group": "C2/m", "cell": {"a": 10.351, "b": 7.096, "c": 9.156, "beta": 94.19}, "sites": [["K", "2a", 0, 0, 0], ["Fe", "4i", 0.3733, 0, 0.7056], ["V", "2c", 0, 0, 0.5], ["Cl", "4i", 0.2342, 0, 0.501], ["Cl", "4i", 0.3044, 0, 0.928], ["Cl", "8j", 0.0097, 0.2407, 0.6943]]}}, "values": {"formation_energy_eV_per_atom": -1.418, "energy_above_hull_meV_per_atom": 82, "band_gap_eV": 1.04, "gap_is_direct": false, "least_direct_gap_eV": 1.06, "density_g_per_cm3": 2.68, "volume_Å3_per_atom": 25.07, "magnetic_order": "antiferromagnetic", "kind_of_order_is_decided_in_this_method": false, "net_moment_μB_per_formula_unit": 0.0, "dimensions_of_bonding": 3, "is_polar": false, "nearest_neighbours_Å": {"Fe–Cl": 2.22, "V–Cl": 2.37, "K–Cl": 3.18}, "neighbours": {"K": "10 Cl (6 at 3.18, 2 at 3.89 and 2 at 3.96 Å) [2 more Cl at 4.63 Å]", "Fe": "4 Cl (1 at 2.22, 1 at 2.33 and 2 at 2.40 Å) [FeCl₄ tetrahedron, angles 96 to 132°]", "V": "6 Cl (2 at 2.37, 2 at 2.39 and 2 at 2.41 Å) [VCl₆ octahedron]", "Cl1 and Cl3": "1 Fe at 2.40 Å, 1 V at 2.39 to 2.41 Å (Fe–Cl–V 123°) and 1 K at 3.18 Å", "Cl2": "1 Fe at 2.33 Å and 1 V at 2.37 Å (Fe–Cl–V 114°)", "Cl4": "1 Fe at 2.22 Å and 3 K (1 at 3.18, 1 at 3.89 and 1 at 3.96 Å)"}, "shortest_distances_of_other_pairs_Å": {"Fe–V": 3.95}, "lowest_mixture_of_other_formulas": [{"formula": "KFeCl3", "space_group": "Pnma", "share_of_atoms": 0.417, "formation_energy_eV_per_atom": -1.671, "structure_is_from": "the Materials Project"}, {"formula": "VCl3", "space_group": "P-1", "share_of_atoms": 0.333, "formation_energy_eV_per_atom": -1.498, "structure_is_from": "the Materials Project"}, {"formula": "FeCl2", "space_group": "C2/m", "share_of_atoms": 0.25, "formation_energy_eV_per_atom": -1.217, "structure_is_from": "the Materials Project"}], "energy_above_that_mixture_meV_per_atom": 82}, "notes_on_the_results": {"notes": ["The crystal's relaxation began in space group C2/m with 12 atoms in the primitive cell, and didn't keep that symmetry.", "Through its 4 Cl, Fe shares corners with 3 V. Through its 6 Cl, V shares corners with 6 Fe. That count leaves out K.", "The magnetic order is undecided, since the lowest states are too close to rank with confidence.", "Occupations of the d shells' natural orbitals, out of 1 for each spin, with U = 2.5 eV on Fe and 1 eV on V: Fe, majority 1.00 × 4, 0.99 and minority 0.98, 0.12, 0.08, 0.07, 0.04; V, majority 0.99 × 2, 0.29, 0.27, 0.15 and minority 0.24, 0.23, 0.09, 0.07, 0.06.", "The electrons with a U may settle in several states, and this is the lowest that a search found in this cell. The orbitals with a U have less symmetry than the starting structure, and the atoms were free to follow."]}, "run_times": {"relaxation_and_ground_state": ["The learned potential PET-OMat, first guess at the structure, which DFT may not use (12 atoms): 13 s on 4 vCPUs (AMD EPYC).", "r²SCAN+U+rVV10 single point, 8 runs (12 atoms): from 6 s (24 k-points, light settings) to 24 s (36 k-points, spin-polarised) on 4 vCPUs (AMD EPYC), summing to 2.0 min.", "r²SCAN+U+rVV10 single point, 21 runs (spin-polarised): from 5 s (24 atoms, 9 k-points, light settings) to 20 s (24 atoms, 16 k-points, light settings) on 16 vCPUs (AMD EPYC), summing to 3.2 min.", "r²SCAN+U+rVV10 search for the lowest filling of the orbitals, 2 runs (12 atoms, spin-polarised, light settings): 3.3 min (12 k-points) and 3.8 min (9 k-points) on 4 vCPUs (AMD EPYC).", "r²SCAN+U+rVV10 search for the lowest filling of the orbitals (24 atoms, 9 k-points, spin-polarised, light settings): 31 s on 16 vCPUs (AMD EPYC).", "r²SCAN+U+rVV10 relaxation, 6 runs (spin-polarised): from 9 s (12 atoms, 32 k-points, 3 steps) to 1.7 min (24 atoms, 72 k-points, 5 steps) on 16 vCPUs (AMD EPYC), summing to 4.0 min.", "r²SCAN+U+rVV10 single point with band energies, 2 runs (24 atoms, 72 k-points, spin-polarised): 23 s (bands at 29 k-points) and 34 s (bands at 75 k-points) on 16 vCPUs (AMD EPYC).", "Together these used 3.0 vCPU-hours."]}}